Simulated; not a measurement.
{"formula": "NaSbI4", "space_group": "C2/m", "property": "refractive index and optical absorption", "method": {"name": "r²SCAN+rVV10 by independent particles, moved to HSE06's gap, without excitons, local fields, phonons or spin–orbit coupling", "program": "dft", "known_error": "In our tests on 54 crystals with direct gaps over 1.2 eV, it missed the refractive index measured below the gap by 3% on average, while Abbe numbers were about a quarter too high, and absorption near the edge was often only half the measured."}, "notes": ["Local fields would lower the index and the absorption most for light polarised perpendicular to its layers. In our tests on four layered semiconductors, that index less the one within the layers was 0.2 to 0.6 too high, so a large birefringence may be half the real one, and a small one many times too small or of the wrong sign. If p, d or f levels of Sb and I form a band edge, spin–orbit coupling mixes them, which can brighten a weak or forbidden transition, though not one that parity forbids, and can shrink the spread between polarisations.", "The onsets share the error of HSE06's gap. In our tests on 31 oxides and halides of Zn, Cd, Ga, In, Ge, Sn or Sb, HSE06's gap was nearly always narrower than the measured one, by 0.55 eV on average.", "Coordinates of k are in the reciprocal axes of the conventional cell.", "The remaining notes are on the crystal's structure and ground state.", "The gap of a halide in r²SCAN+rVV10 is typically 25 to 35% too narrow, by our tests.", "With spin–orbit coupling a gap in r²SCAN+rVV10 is usually too narrow, so it needn't be nearer the real one than the gap without."], "caution": "Some of these results are doubtful; see the notes after them.", "structure": {"cell": {"a": 15.806, "b": 4.348, "c": 7.729, "beta": 119.14}, "sites": [["Na", "2a", 0, 0, 0], ["Sb", "2d", 0, 0.5, 0.5], ["I", "4i", 0.1317, 0, 0.7854], ["I", "4i", 0.3751, 0, 0.6929]], "relaxed_in": "r²SCAN+rVV10", "starting_structure": "a calculated one from the Alexandria database"}, "values": {"refractive_index_at_long_wavelengths": 2.53, "electronic_permittivity": 6.42, "refractive_index_at_589_nm": 2.95, "refractive_index_at_589_nm_by_polarisation": {"at 15° from c": 2.89, "at 45° from a": 2.92, "along b": 3.05}, "birefringence_at_long_wavelengths": 0.091, "birefringence_at_589_nm": 0.161, "abbe_number": null, "onset_of_direct_absorption_at_1_per_μm_eV": 2.2, "onset_above_band_gap_eV": 0.19, "onset_of_direct_absorption_at_10_per_μm_eV": 2.56, "direct_absorption_at_589_nm_per_μm": 0, "efficiency_of_an_ideal_solar_cell_0.5_μm_thick_by_direct_absorption_percent": 16.3}, "ground_state": {"method": "r²SCAN+rVV10", "program": "dft", "energy_above_hull_meV_per_atom": 24, "magnetic_order": "none"}, "notes_on_the_results": {"notes": ["Every transition is moved up by 0.37 eV, which makes the least direct gap 2.17 eV, as in HSE06. The band gap in HSE06 is 2.02 eV, and without phonons nothing is absorbed between the two.", "The transition across r²SCAN+rVV10's least direct gap, at the zone-boundary point k = (1, 0, 0), is weak: its Kane energy 2|p|²/m is 0.73 eV, as a mean over polarisations. That is summed over the 2 transitions within about 0.03 eV of the lowest. The first transition at that point whose mean Kane energy is 1 eV or more lies 0.56 eV higher.", "Some polarisation reaches 1 per μm at 2.18 eV, and at 2.44 eV all of them do, a spread of 0.26 eV. The first polarisation lies at 59° from a and the last at 24° from a, 84° apart.", "Up to 9 eV, the mean ε₂, smoothed by 0.1 eV, has a peak of 17 at 4.0 eV.", "The mean index rises by 0.6088 from 656 to 486 nm, for an Abbe number of 3.2, which doesn't count, since the crystal absorbs at or near those wavelengths.", "Sunlight (AM1.5G) offers 14.2 mA/cm² above the band gap of 2.02 eV, of which a film 500 nm thick on a mirror, with no reflection at its front, absorbs 10.4 by direct transitions. With only the radiative loss of a perfect absorber with that gap, a film's efficiency would be 16.3%.", "Spin–orbit coupling, which is left out, narrows the least direct gap by 0.34 eV, and may move the onsets by as much. The absorption at 589 nm could then be much stronger. A solar cell's efficiency could be far from this one."]}, "run_times": {"this_property": ["HSE06 single point with band energies (6 atoms, 48 k-points, bands at 8 k-points): 24 s on 16 vCPUs (Intel Xeon).", "r²SCAN+rVV10 single point with independent-particle optics (6 atoms, 64 k-points, 32-point k-mesh for the optics, 86 bands, k·p interpolation between the k-points): 92 s on 4 vCPUs (Intel Xeon).", "r²SCAN+rVV10 single point with independent-particle optics (6 atoms, 64 k-points, 1 k-point for the optics, 14 empty bands): 20 s on 4 vCPUs (AMD EPYC).", "Together these used 14 vCPU-minutes."]}}